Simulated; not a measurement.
{"formula": "MoH5C9O3F3", "space_group": "P1", "property": "relaxed structure and formation energy", "method": {"name": "r²SCAN+rVV10", "program": "dft", "known_error": "On molecular and organic crystals with hydrogen in our tests, none with a Hubbard U, it put 14 formation energies 0.1 eV per atom below their measured enthalpies, and made volumes 5% too small, on average. Its competing phases and elements may have used any of our builds. Put on one zero, their energies agreed within 0.13 meV per atom in nine of ten, but about one magnetic run in fifty ended in another state."}, "notes": ["The hull is built from a list of measured and predicted phases of these elements, in the same method. Most of those were relaxed by a learned potential and then loosely by DFT, which in a few left the potential's cell as it was.", "In our tests the cohesive energies of 22 transition metals missed by 0.4 eV per atom on average, and a compound carries its elements' errors in proportion.", "The formation energy leaves out zero-point energy, which matters with so much hydrogen.", "The cohesive energy is relative to free atoms, and not to free molecules.", "An organic compound can lie far above the hull and still keep, since its bonds change only over high barriers.", "A label such as H1 counts that element's sites, in the structure's order.", "The formation energy is relative to bcc Mo, H₂ molecules, graphite, O₂ molecules and F₂ molecules.", "Our list of phases has no other structure of this formula, so none was compared.", "In a crystal of molecules, the gap in r²SCAN+rVV10 was typically 35 to 45% narrower than by G₀W₀ in our tests."], "structure": {"cell": {"a": 6.315, "b": 6.417, "c": 6.715, "alpha": 107.56, "beta": 97.57, "gamma": 106.9}, "sites": [["Mo", "1a", 0.0034, 0.0071, 0.0001], ["H", "1a", 0.1119, 0.399, 0.8274], ["H", "1a", 0.192, 0.7201, 0.6596], ["H", "1a", 0.4182, 0.1841, 0.8389], ["H", "1a", 0.6951, 0.0669, 0.6414], ["H", "1a", 0.7459, 0.6505, 0.5437], ["C", "1a", 0.0737, 0.213, 0.7702], ["C", "1a", 0.1166, 0.8539, 0.6823], ["C", "1a", 0.1522, 0.8496, 0.1566], ["C", "1a", 0.2176, 0.2667, 0.26], ["C", "1a", 0.2364, 0.0985, 0.7761], ["C", "1a", 0.7157, 0.6894, 0.9744], ["C", "1a", 0.8032, 0.1339, 0.1675], ["C", "1a", 0.8542, 0.0381, 0.6732], ["C", "1a", 0.8815, 0.8175, 0.6192], ["O", "1a", 0.245, 0.7585, 0.2412], ["O", "1a", 0.3355, 0.4108, 0.4162], ["O", "1a", 0.6895, 0.2121, 0.2639], ["F", "1a", 0.5092, 0.6799, 0.8705], ["F", "1a", 0.679, 0.6567, 0.1591], ["F", "1a", 0.7394, 0.4851, 0.8537]], "relaxed_in": "r²SCAN+rVV10", "before_relaxation": {"source": "a measured one from the Crystallography Open Database", "space_group": "P1", "cell": {"a": 6.453, "b": 6.544, "c": 6.785, "alpha": 107.75, "beta": 97.13, "gamma": 107.19}, "sites": [["Mo", "1a", 0, 0, 0], ["H", "1a", 0.1289, 0.3754, 0.8246], ["H", "1a", 0.1711, 0.7211, 0.6565], ["H", "1a", 0.4009, 0.1543, 0.8304], ["H", "1a", 0.7312, 0.0784, 0.6488], ["H", "1a", 0.7585, 0.6749, 0.5467], ["C", "1a", 0.0854, 0.2053, 0.7819], ["C", "1a", 0.1092, 0.8477, 0.6881], ["C", "1a", 0.1372, 0.8394, 0.1585], ["C", "1a", 0.2175, 0.2594, 0.257], ["C", "1a", 0.2344, 0.0841, 0.7852], ["C", "1a", 0.7116, 0.6942, 0.9718], ["C", "1a", 0.8067, 0.1336, 0.1685], ["C", "1a", 0.8688, 0.0434, 0.6843], ["C", "1a", 0.8845, 0.8231, 0.6271], ["O", "1a", 0.2228, 0.7473, 0.24], ["O", "1a", 0.3355, 0.4043, 0.4061], ["O", "1a", 0.6952, 0.2125, 0.2614], ["F", "1a", 0.5111, 0.6853, 0.8694], ["F", "1a", 0.67, 0.6633, 0.1556], ["F", "1a", 0.7273, 0.4887, 0.8556]]}}, "values": {"formation_energy_eV_per_atom": -0.561, "energy_above_hull_meV_per_atom": 400, "cohesive_energy_eV_per_atom": 5.24, "band_gap_eV": 3.29, "gap_is_direct": true, "least_direct_gap_eV": 3.29, "density_g_per_cm3": 2.16, "volume_Å3_per_atom": 11.47, "magnetic_order": "none", "dimensions_of_bonding": 0, "is_polar": true, "nearest_neighbours_Å": {"H–C": 1.08, "C–O": 1.15, "C–F": 1.36, "Mo–C": 1.98}, "neighbours": {"Mo": "9 C (3 at 1.98 to 1.99 and 6 at 2.24 to 2.38 Å)", "H1, H2, H3, H4 and H5": "1 C at 1.08 Å", "C1, C2, C5, C8 and C9": "1 H at 1.08 Å, 2 C at 1.42 to 1.43 Å (C–C–C 108 to 109°) and 1 Mo at 2.32 to 2.38 Å", "C3, C4 and C7": "1 O at 1.15 Å and 1 Mo at 1.98 to 1.99 Å (O–C–Mo 177 to 178°)", "C6": "3 F (1 at 1.36, 1 at 1.37 and 1 at 1.38 Å) and 1 Mo at 2.24 Å", "O1, O2 and O3": "1 C at 1.15 Å", "F1, F2 and F3": "1 C at 1.36 to 1.38 Å"}, "lowest_mixture_of_other_formulas": [{"formula": "C", "share_of_atoms": 0.429}, {"formula": "(H3O)F", "space_group": "Pnma", "share_of_atoms": 0.397, "formation_energy_eV_per_atom": -1.363, "structure_is_from": "the Materials Project"}, {"formula": "MoO2", "space_group": "P2_1/c", "share_of_atoms": 0.079, "formation_energy_eV_per_atom": -2.156, "structure_is_from": "the Materials Project"}, {"formula": "MoOF3", "space_group": "Cmcm", "share_of_atoms": 0.053, "formation_energy_eV_per_atom": -2.611, "structure_is_from": "Alexandria"}, {"formula": "MoF3", "space_group": "R-3c", "share_of_atoms": 0.042, "formation_energy_eV_per_atom": -2.603, "structure_is_from": "the Materials Project"}], "energy_above_that_mixture_meV_per_atom": 400}, "measured": ["Measured at 123 K: a = 6.453 Å, b = 6.544 Å, c = 6.785 Å, α = 107.75°, β = 97.13° and γ = 107.19° (Hauser et al., Catal. Sci. Technol., 2015; COD 1518546). The relaxed volume is 4.9% smaller. In the measured cell, the relaxed fractional coordinates put every atom but H within 0.13 Å of its measured place, and every H within 0.23 Å. A measured place of H is often rough, above all where it was found with X-rays, which hardly see H and put it too near the atom that it is bonded to.", "Measured: volume 12.06 Å³/atom (123 K, diffraction)."], "notes_on_the_results": {"notes": ["DFT reaches this structure both by itself and after a learned potential has taken the relaxation's first steps. No distortion of lower symmetry was looked for, except any that an order of spins or orbitals brings, so the crystal may be unstable against one.", "The strongest bonds, judged by their lengths, form separate MoH₅C₉O₃F₃ groups, and the shortest contact between those is H–F at 2.33 Å. Between atoms other than H it is O–F at 2.89 Å.", "No moments survive from a start with parallel spins.", "The band gap is direct, at the zone-boundary point k = (0, 0.5, 0). Here k is in the reciprocal axes of the conventional cell."]}, "run_times": {"relaxation_and_ground_state": ["The learned potential PET-MAD, first guess at the structure, which DFT may not use (21 atoms): 18 s on 4 vCPUs (Intel Xeon).", "r²SCAN+rVV10 single point, 2 runs (21 atoms, 36 k-points, spin-polarised): 6 to 8 s each on 16 vCPUs (AMD EPYC).", "r²SCAN+rVV10 relaxation, 3 runs (21 atoms): from 8 s (3×3×3 k-mesh, 8 steps) to 18 s (36 k-points, 13 steps) on 16 vCPUs (AMD EPYC), summing to 40 s.", "r²SCAN+rVV10 single point with band energies, 3 runs (21 atoms, 48 k-points): from 6 s (bands at 38 k-points) to 12 s (bands at 156 k-points) on 16 vCPUs (AMD EPYC), summing to 25 s.", "Together these used 22 vCPU-minutes."]}}